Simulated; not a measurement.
{"formula": "Rb2LiNiCl6", "space_group": "P-3m1", "property": "electric field gradients and quadrupole couplings", "method": {"name": "r²SCAN+U+rVV10 (U = 2.4 eV on Ni)", "program": "our DFT code", "known_error": "In our tests on 74 crystals, none a known magnet or with a U, 83 quadrupole couplings lay typically 10% from the measured ones, but small ones can be far off, and in four salts with nearly degenerate d orbitals Fe's Mössbauer splittings were mostly 1.6 to 3 times too large."}, "notes": ["The gradients are for atoms at rest. Vzz is the tensor's principal value of largest size. A coupling is the size of eQVzz/h, for the isotope's tabulated quadrupole moment Q (Stone, IAEA, INDC(NDS)-0833, 2021).", "The gradient at Ni is less sure than the known error says. In our repeats of gradients over 0.3 × 10²¹ V/m² that passed our other checks, our DFT code's and VASP's sizes differed by over a quarter at 17 of 48 sites of Ni and 12 of 44 of Ir, against 4% of all others.", "The gradients are those of the magnetic state, whose order, uneven filling of the orbitals or slight distortion can give a site a gradient or an asymmetry that the structure's symmetry forbids. Where it makes a site's atoms differ, the largest is given. An NQR line leaves out the hyperfine field of that order, which would split it.", "The remaining notes are on the crystal's structure and ground state.", "r²SCAN+U+rVV10 can choose the wrong magnetic order, or give one to a crystal that really has none."], "caution": "Some of these results are doubtful; see the notes after them.", "values": {"sites": {"Rb": {"Vzz_1e21_V_per_m2": 2.4, "asymmetry": 0.0, "isotope": "87Rb", "quadrupole_coupling_size_MHz": 7.74, "highest_NQR_line_MHz": 3.87}, "Li": {"Vzz_1e21_V_per_m2": 0.04}, "Ni": {"Vzz_1e21_V_per_m2": 0.05, "asymmetry": 0.0, "isotope": "61Ni", "quadrupole_coupling_size_MHz": 0.211, "highest_NQR_line_MHz": 0.105}, "Cl": {"Vzz_1e21_V_per_m2": 16.4, "asymmetry": 0.11, "Vzz_axis": "towards a neighbouring Ni", "isotope": "35Cl", "quadrupole_coupling_size_MHz": 32.5, "highest_NQR_line_MHz": 16.3}}}, "structure": {"cell": {"a": 6.794, "c": 5.929}, "sites": [["Rb", "2d", "1/3", "2/3", 0.257], ["Li", "1a", 0, 0, 0], ["Ni", "1b", 0, 0, 0.5], ["Cl", "6i", 0.1616, 0.8384, 0.7308]], "relaxed_in": "r²SCAN+U+rVV10 (U = 2.4 eV on Ni)", "starting_structure": "a calculated one, made by putting other elements into a structure from the Materials Project or the Crystallography Open Database and relaxing it with the learned potential PET-OMat"}, "ground_state": {"method": "r²SCAN+U+rVV10", "program": "our DFT code", "energy_above_hull_meV_per_atom": 44, "magnetic_order": "ferromagnetic", "kind_of_order_is_decided_in_this_method": false}, "notes_on_the_results": {"notes": ["Among the atoms of Cl, Vzz lies along 3 different directions.", "By Löwdin's projections, Cl's p orbital along the axis of Vzz holds 1.69 electrons, and the two across it 1.95 each on average. These counts move charge from anions to cations, so they compare only between sites with like neighbours, and to about 0.03 electron. In our tests such counts followed large changes of a gradient, but not always those of about 10%.", "At Rb, Li and Ni, a coarser mesh of k-points may change the gradient by up to a quarter, or by 0.04 × 10²¹ V/m² where it is small.", "At Li the asymmetry comes out as 0.00, and 7Li's coupling and highest NQR line as 0.034 and 0.017 MHz. Only Vzz is given as a value, and it shows only that the gradient is near zero, since in a metal so small a one may be mostly the k-mesh's noise.", "The remaining notes are on the crystal's structure and ground state.", "The magnetic order is undecided, since the lowest states are too close to rank with confidence.", "The electrons with a U may settle in several states, and this is the lowest that a search found in this cell.", "The crystal comes out as a metal with its U, which suits insulators: a U favours moments, and an order of charges or orbitals that would open a gap can be missed."]}, "run_times": {"this_property": ["Our DFT code, r²SCAN+U+rVV10 single point with electric field gradients, 2 runs (10 atoms, spin-polarised): 60 s (900 k-points) and 2.1 min (2,058 k-points) on 16 vCPUs (Intel Xeon).", "Our DFT code, r²SCAN+U+rVV10 single point (10 atoms, 486 k-points, spin-polarised): 15 s on 16 vCPUs (AMD EPYC).", "Together these used 53 vCPU-minutes."]}}